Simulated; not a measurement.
{"formula": "VFe4Ni15", "space_group": "P4/mmm", "property": "magnetic ground state among collinear orders", "method": {"name": "r²SCAN", "program": "dft", "known_error": "On metals of V to Ni other than oxides and halides in our tests, it told rightly whether a magnet has a net moment or is an antiferromagnet in 82 of 96, made strong magnets' net moments 14% too large on average, and gave moments to 13 of 22 that have no magnetic order. Its competing phases and elements may have used any of our builds. Put on one zero, their energies agreed within 0.13 meV per atom in nine of ten, but about one magnetic run in fifty ended in another state."}, "notes": ["The moments are spins alone, and a site's is that within a sphere whose radius is about 0.4 of its atom's shortest bond.", "A label such as Fe1 counts that element's sites, in the structure's order.", "r²SCAN puts the magnetic metals Cr, Fe and Co too low in energy beside many of their compounds, so one that has been made can seem unstable, most of all where that element is among its competing phases.", "Plain r²SCAN's moments in the antiferromagnetic metals that we tested were about right where the measured ones are large, but 1 to 2 μB too high where those are about 2 μB or less. Plain r²SCAN also gives moments, small or large, to many metals that have no magnetic order."], "caution": "Some of these results are doubtful; see the notes after them.", "structure": {"cell": {"a": 3.513, "c": 17.6}, "sites": [["V", "1a", 0, 0, 0], ["Fe", "2g", 0, 0, 0.2014], ["Fe", "2g", 0, 0, 0.4002], ["Ni", "1c", 0.5, 0.5, 0], ["Ni", "2e", 0, 0.5, 0.5], ["Ni", "2h", 0.5, 0.5, 0.1997], ["Ni", "2h", 0.5, 0.5, 0.4], ["Ni", "4i", 0, 0.5, 0.0994], ["Ni", "4i", 0, 0.5, 0.3002]], "relaxed_in": "r²SCAN", "starting_structure": "a calculated one from the Alexandria database"}, "values": {"magnetic_order": "antiferromagnetic", "kind_of_order_is_decided_in_this_method": false, "net_moment_μB_per_formula_unit": 0.0, "site_moments_μB": {"Fe1": [3.24, -3.24], "Fe2": [3.21, -3.21], "Ni2": [0.81, -0.81], "Ni3": [0.78, -0.78], "Ni4": [0.78, -0.78], "Ni5": [0.5, -0.5], "Ni6": [0.8, -0.8]}, "list_of_orders": [{"order": "the ground state's order (spins opposed in none of the Fe1–Fe2 pairs at 3.50 Å, none of the Fe1–Fe1 pairs at 3.51 Å, none of the Fe2–Fe2 pairs at 3.51 Å and all of the Fe1–Fe1 pairs at 7.10 Å)", "energy_meV_per_magnetic_atom": -1.8}, {"order": "parallel spins", "energy_meV_per_magnetic_atom": 0}, {"order": "spins opposed in half of the Fe1–Fe2 pairs at 3.50 Å, none of the Fe1–Fe1 pairs at 3.51 Å, none of the Fe2–Fe2 pairs at 3.51 Å and all of the Fe1–Fe1 pairs at 7.10 Å", "energy_meV_per_magnetic_atom": 27}, {"order": "spins opposed in all of the Fe1–Fe2 pairs at 3.50 Å, none of the Fe1–Fe1 pairs at 3.51 Å, none of the Fe2–Fe2 pairs at 3.51 Å and all of the Fe1–Fe1 pairs at 7.10 Å", "energy_meV_per_magnetic_atom": 57}]}, "ground_state": {"method": "r²SCAN", "program": "dft", "energy_above_hull_meV_per_atom": 12}, "notes_on_the_results": {"notes": ["By their coarse meshes of k-points, the list's energies can be several meV off.", "The magnetic order is undecided, since the lowest states are too close to rank with confidence. One of them has a net moment of 21.8 μB per formula unit, and the values are for another. Spins are parallel out to 7.01 Å, and opposed in 1/5 of the Ni3–Ni3 pairs at 7.03 Å and in none of the Ni4–Ni4 pairs at 7.03 Å. That leaves out the Ni atoms with smaller moments.", "This is the lowest state found from 29 collinear starts. The list's distances and energies, per magnetic atom, are from rougher runs with fewer k-points, on the structure relaxed from parallel spins. With the two compared states relaxed and with the full k-points, this state lies 1.7 meV per magnetic atom below parallel spins. The list leaves out further states, from +30 up. The atoms that count as magnetic here are all of the Fe and 2/3 of the Ni."]}}